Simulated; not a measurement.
{"formula": "Zn2SnSiAs4", "space_group": "I-4", "property": "surface energy and band edges", "of": {"face": "(0 0 1)", "terminations": ["2 As, with ZnSi at 1.33 Å beneath it as cut", "ZnSn, with 2 As at 1.51 Å beneath it as cut"]}, "method": {"name": "r²SCAN on a slab", "program": "dft"}, "notes": ["The cut breaks 6.1 Sn–As (2.61 Å) and 6.1 Zn–As (2.45 Å) bonds per nm², for the two new faces together.", "The slab's two sides differ, so its energy and stress are their means, and any pair of numbers is in the order of the terminations.", "The slab is bare and stoichiometric. A learned potential (PET-OMat) chose its cut.", "The values leave out spin–orbit coupling."], "caution": "Some of these results are doubtful; see the notes after them.", "values": {"mean_surface_energy_J_per_m2": null, "ionisation_energy_eV": null, "electron_affinity_eV": null}, "structure": {"cell": {"a": 5.733, "c": 11.356}, "sites": [["Zn", "2a", 0, 0, 0], ["Zn", "2c", 0, 0.5, 0.25], ["Sn", "2b", 0, 0, 0.5], ["Si", "2d", 0, 0.5, 0.75], ["As", "8g", 0.2297, 0.2454, 0.8672]], "relaxed_in": "r²SCAN", "starting_structure": "a calculated one from the Open Quantum Materials Database", "slab": {"atoms": 64, "thickness_A": 22.7, "surface_cell": {"a": 8.11, "b": 8.11, "gamma": 90.0}}}, "ground_state": {"method": "r²SCAN", "program": "dft", "energy_above_hull_meV_per_atom": 7, "magnetic_order": "none"}, "notes_on_the_results": {"notes": ["As cut, the slab has an electric field inside, from a polar cut or from charge that passes between its sides, and it wasn't relaxed. Another termination of this face needn't have one. Such a field tilts a slab's levels, and makes its energy depend on its thickness. So its figures are unreliable, and none is given as a value.", "The remaining notes are on the crystal's structure and ground state.", "At its size, the gap in r²SCAN is typically 20 to 40% too narrow, by our tests, and can be under half the real one."], "on_the_method": {"known_error": "None applies, since it gives no value."}}, "run_times": {"this_property": ["The learned potential PET-OMat, first guess at the structure, which DFT may not use (8 atoms): 9 s on 4 vCPUs (AMD EPYC).", "The learned potential PET-OMat, screening and relaxations of candidate slabs, 3 runs (at most 128 atoms): from 51 s (1 face) to 6.3 min (14 faces) on 16 vCPUs, summing to 8.6 min.", "r²SCAN single point, 31 runs: from 13 s (24 atoms, 12 k-points, cell with vacuum) to 5.2 min (64 atoms, 48 k-points, cell with vacuum) on 16 vCPUs (AMD EPYC), summing to 39 min.", "r²SCAN single point, 3 runs: from 20 s (8 atoms, 225 k-points) to 37 s (24 atoms, 9 k-points, cell with vacuum) on 4 vCPUs (AMD EPYC), summing to 78 s.", "r²SCAN relaxation in a fixed cell, 12 runs (cell with vacuum): from 40 s (24 atoms, 16 k-points, 5 steps) to 6.7 min (64 atoms, 24 k-points, 9 steps) on 16 vCPUs (AMD EPYC), summing to 22 min.", "r²SCAN single point with band energies, 3 runs (cell with vacuum): from 90 s (40 atoms, 25 k-points, bands at 20 k-points) to 2.9 min (64 atoms, 15 k-points, bands at 22 k-points) on 16 vCPUs (AMD EPYC), summing to 7.2 min.", "r²SCAN single point with band energies, 2 runs (8 atoms, bands at 1 k-point): 7 s (75 k-points) and 9 s (5×5×5 k-mesh) on 4 vCPUs (AMD EPYC).", "HSE06 single point with band energies (8 atoms, 75 k-points, bands at 3 k-points): 29 s on 16 vCPUs (AMD EPYC).", "HSE06 single point, 5 runs (cell with vacuum): from 6.1 min (24 atoms, 9 k-points) to 67 min (48 atoms, 6 k-points) on 16 vCPUs (AMD EPYC), summing to 3.0 h.", "Together these used 69 vCPU-hours.", "These runs were for 6 cuts of its faces together."]}}